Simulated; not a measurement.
{"formula": "Rh2CuSn", "space_group": "Fm-3m", "property": "surface energy and work function", "of": {"face": "(1 0 0)", "termination": "half a plane of CuSn, with 2 Rh at 1.54 Å beneath it as cut"}, "method": {"name": "r²SCAN on a slab", "program": "dft", "known_error": "In our r²SCAN tests, work functions were 0.2 eV too low on average and up to 0.7 (37 faces of 16 crystals), and five elements' mean surface energies within 21% of measurement; compounds' are untested."}, "notes": ["The surface stress is rough: in our test on one face of a metal, it went from 0.8 to 1.9 N/m with the mesh and the thickness.", "The cut leaves half of one plane on each side, and a face that ends in a whole plane can have very different values.", "The cut breaks 21.1 Cu–Sn (3.08 Å), 21.1 Rh–Cu (2.66 Å), 21.1 Rh–Sn (2.66 Å) and 10.6 Rh–Rh (3.08 Å) bonds per nm², for the two new faces together.", "The slab is bare and stoichiometric. A learned potential (PET-OMat) chose its cut and starting positions, from which r²SCAN relaxed it. A reconstruction may have been missed, and no other thickness was tried.", "The values leave out spin–orbit coupling."], "values": {"surface_energy_J_per_m2": 2.21, "work_function_eV": 4.52, "tensile_surface_stress_averaged_over_directions_N_per_m": 2.1, "outer_atoms_move_out_from_slab_middle_A": {"Cu": -0.14, "Sn": -0.22}}, "structure": {"cell": {"a": 6.154}, "sites": [["Rh", "8c", 0.25, 0.25, 0.25], ["Cu", "4a", 0, 0, 0], ["Sn", "4b", 0.5, 0.5, 0.5]], "relaxed_in": "r²SCAN", "starting_structure": "a measured one from the Crystallography Open Database", "slab": {"atoms": 40, "thickness_A": 15.4, "surface_cell": {"a": 6.15, "b": 6.15, "gamma": 90.0}}}, "ground_state": {"method": "r²SCAN", "program": "dft", "energy_above_hull_meV_per_atom": 0, "magnetic_order": "none"}, "notes_on_the_results": {"notes": ["Another cut of this face gives 2.26 J/m², as the mean of its two sides.", "Another cut of this face gives 2.19 J/m²."]}, "run_times": {"this_property": ["The learned potential PET-OMat, first guess at the structure, which DFT may not use (4 atoms): 8 s on 4 vCPUs (AMD EPYC).", "The learned potential PET-OMat, screening and relaxations of candidate slabs, 3 runs (at most 112 atoms): from 17 s (1 face) to 59 s (8 faces) on 16 vCPUs (Intel Xeon), summing to 1.9 min.", "r²SCAN relaxation in a fixed cell, 6 runs (cell with vacuum): from 17 s (16 atoms, 81 k-points, 5 steps) to 67 s (40 atoms, 36 k-points, 5 steps) on 16 vCPUs, summing to 3.7 min.", "r²SCAN single point, 6 runs: from 24 s (20 atoms, 169 k-points, cell with vacuum) to 62 s (40 atoms, 81 k-points, cell with vacuum) on 16 vCPUs (AMD EPYC), summing to 4.7 min.", "r²SCAN single point, 5 runs: from 27 s (4 atoms, 3,718 k-points) to 50 s (8 atoms, 1,782 k-points) on 4 vCPUs (AMD EPYC), summing to 3.1 min.", "Together these used 3.0 vCPU-hours.", "These runs were for 6 cuts of its faces together."]}}